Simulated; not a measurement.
{"formula": "LaVO4", "space_group": "P2_1/c", "property": "the gap and the moments in a hybrid functional", "method": {"name": "a hybrid functional, starting from the crystal as relaxed in r²SCAN", "program": "dft", "settings": {"hybrid": "B3LYP"}, "run_in": "B3LYP", "as_run": ["The DFT code calculated the crystal as relaxed in r²SCAN, with no atom moved, in B3LYP, which has 20% exact exchange at every range, with parameters fitted to molecules."], "in_general": "Bands and any moments are made self-consistent in the hybrid from the ground state's magnetic order, with atoms held and without spin–orbit coupling. The less a crystal screens, the more exact exchange it needs. In our tests against 125 nonmagnetic solids' measured gaps, HSE06 was mostly nearer where PBE0 gave under 5 eV, which averaged 0.5 too wide. PBE0 was nearer above. Beyond 6.5 eV both fell short. The DFT code gives the levels and the moments, and our own scripts find the band edges among them."}, "notes": ["The DFT code calculated the crystal as relaxed in r²SCAN, with no atom moved, in B3LYP, which has 20% exact exchange at every range, with parameters fitted to molecules."], "structure": {"cell": {"a": 6.724, "b": 7.29, "c": 8.4, "beta": 125.73}, "sites": [["La", "4e", 0.1756, 0.1564, 0.2781], ["V", "4e", 0.3138, 0.6649, 0.1988], ["O", "4e", 0.1116, 0.6562, 0.6141], ["O", "4e", 0.1814, 0.0016, 0.7541], ["O", "4e", 0.3424, 0.6054, 0.0181], ["O", "4e", 0.391, 0.2202, 0.1183]], "relaxed_in": "r²SCAN", "starting_structure": "a measured one from the Crystallography Open Database"}, "values": {"band_gap_by_B3LYP_in_eV": 5.43}, "notes_on_the_results": {"notes": ["Band gap (B3LYP): 5.43 eV, indirect, from the zone-boundary point k = (0.5, 0, 0) to a point near k = (0.5, 0.38, 0). The least direct gap is 5.53 eV, at a point near k = (0.33, 0.11, 0.2). r²SCAN's own gap is 3.94 eV, and its least direct gap is 4.03 eV. Here k is in the reciprocal axes of the conventional cell."]}, "run_times": {"this_calculation": ["B3LYP single point with band energies (24 atoms, 20 k-points, bands at 8 k-points): 27 s on 16 vCPUs (AMD EPYC)."]}}